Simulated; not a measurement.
{"step": "Si3H8* → SiH3SiHSiH3* + H*", "face": "δ-Ni₂Si(100)", "about": "Part of a network of reactions for the thermal atomic layer deposition of Ni2Si on itself. The slab was cut from the crystal at rev-vdW-DF2's lattice (a = 5.016, b = 3.715, c = 7.040 Å), and is 6.9 Å thick, with its lowest 44% of atoms held and Ni outermost. In rev-vdW-DF2 it had the lowest surface energy, by only 1 to 3%, of 57 endings of 9 low-index faces that aren't polar, each in its smallest cell, at chemical potentials midway between those of the film's equilibria with its two neighbouring solids. In rev-vdW-DF2's tests of this slab with Cl, CO and an adatom, a finer k-mesh than the energies' moved an energy of adsorption by up to 0.007 eV (0.5%), a wider cell (where the site was the same) by 0.009 eV (0.7%), and more held layers by 0.07 eV (5.0%), where the percentages are of those energies' mean size. The film is taken to be this form of the crystal, though it may grow in another, or be amorphous.", "method": "Plane-wave PAW DFT in our DFT code. rev-vdW-DF2 made the structures and vibrations, from starts that learned potentials proposed, and r²SCAN+rVV10, optB88-vdW and RPBE are single points on those structures. optB88-vdW is close kin to rev-vdW-DF2, so their agreement shows little, and RPBE has no dispersion, so it binds large fragments too weakly. A star marks what is adsorbed. Each fragment is alone in its cell on a clean face, where a film that grows is crowded and rough. Energies are electronic, with no zero-point energy unless they say so. The slab is Ni48Si24, with its lowest 32 atoms held, in a cell of 1.05 nm² by 25 Å, with a dipole correction. Its k-mesh is 2×2 shifted for structures and 3×3 for energies, which are extrapolated from a Gaussian smearing of 0.2 eV. Each energy had a search for lower electronic states. rev-vdW-DF2's also tested for a magnet, and the other methods have spin only where it found one. Wavenumbers are with the slab held still, so by the reduced mass the stretch of a bond to one of its atoms is too low, by up to about half where that atom is much the lighter. Reactants and products are each at their lowest found, and apart, from runs that aren't among those timed here. For a metal complex that any cycle doses, a whole silane, H2, O2, O3 and N2O, that is only among the forms in which it lands from the gas. Free molecules and solids were relaxed in rev-vdW-DF2 too, in cells and meshes of their own, and each method has one cutoff for them and the slab. Atoms count as bonded within 1.22 times the sum of their covalent radii plus 0.1 Å, and hollows of different stacking aren't told apart.", "search": "The learned potential PET-MAD began 18 scans and 40 guesses with the bonds half made, and refined the lowest, which it also tried at 24 other places. Another learned potential climbed from 32 copies of the lowest tops. DFT tried 3 of the lowest paths, and a lower one may exist. Moves between sites and conformers are taken to be faster than the step. One calculator jumped between all these structures, which is the likely cause of any warning on its trajectory's energy.", "known_errors": ["Against 15 barriers of small molecules on Ru, Rh, Ir and NiAl, derived from measurements (three are those of functionals that match molecular beams, one of them RPBE), the mean absolute error was 0.41 eV (46% of the mean size) in rev-vdW-DF2, 0.50 (55%) in r²SCAN+rVV10, 0.35 (39%) in optB88-vdW and 0.16 (18%) in RPBE. On average rev-vdW-DF2 put the 7 from the gas 0.56 eV (77%) too low, the 5 splittings on the surface 0.29 eV (31%) too low and the 3 recombinations 0.28 eV (22%) too high. In rev-vdW-DF2, 29 differences between them of over 0.2 eV (0.87 on average) were 58% off, and 86% had the right sign. So rev-vdW-DF2 missed our pass mark (0.2 eV and 25%, with differences under 50% off and 85% right in sign). RPBE met it. Trends between faces are barely tested. No measured case had a halogen, a precursor or a large ligand, or was on Mo or a silicide.", "A random 162 steps were searched again on PET-MAD alone, about three times as hard and from another seed. In rev-vdW-DF2 its top was over 0.1 eV lower (about 14% of a typical barrier) in 24, and that much higher in 11. Only 10 of the lower ones were converged saddles that lead to the products, and those were at most 0.5 eV lower.", "As a test of the program alone, VASP made r²SCAN+rVV10 single points on the same structures for 1099 steps of smaller fragments without spin. Its barriers differed from our DFT code's by a mean 0.004 eV (0.6% of their mean size), and by at most 0.03."], "outcome": "The top is a saddle that was converged on DFT's forces, with a negative curvature along its mode. DFT relaxations from its two sides gave the structures before and after it. Those could stop at 0.05 eV/Å, so either may be a shelf and no true minimum.", "top_above_the_reactants_eV": {"rev-vdW-DF2": 0.49, "r²SCAN+rVV10": 0.52, "optB88-vdW": 0.48, "RPBE": 0.29, "range": "0.23 eV, 52% of their mean size (0.04 eV without RPBE)"}, "top_above_the_free_molecule_eV": {"rev-vdW-DF2": -3.01, "r²SCAN+rVV10": -3.42, "optB88-vdW": -2.74, "RPBE": -1.93, "range": "1.49 eV, 54% of their mean size (0.68 eV without RPBE)", "signs": "agree"}, "reaction_energy_eV": {"rev-vdW-DF2": -0.78, "r²SCAN+rVV10": -0.99, "optB88-vdW": -0.46, "RPBE": -0.66, "range": "0.53 eV, 73% of their mean size (0.53 eV without RPBE)", "signs": "agree"}, "rates": {"about": "By transition-state theory, at kT/h over the highest in free energy of the top and the two sides, with no tunnelling, diffusion or count of equivalent paths. Where two fragments meet, a constant is per site, and is to be multiplied by both coverages. The adsorbate's atoms vibrate harmonically on a rigid slab, with imaginary modes and those under 50 cm⁻¹ raised to that, which understates the entropy of what is loosely bound.", "°C": [200, 300, 400], "forward": {"rev-vdW-DF2_zero_point_change_to_the_top_eV": -0.06, "rev-vdW-DF2_prefactor_over_the_top_at_300_°C_per_s": "2.9e+13", "log10_rate_constant_per_s": {"rev-vdW-DF2": [8.8, 9.7, 10.3], "r²SCAN+rVV10": [8.5, 9.4, 10.1], "optB88-vdW": [8.9, 9.8, 10.4], "RPBE": [10.9, 11.4, 11.8], "range": [2.4, 2.0, 1.7], "range_without_RPBE": [0.4, 0.4, 0.3]}}, "backward": {"rev-vdW-DF2_zero_point_change_to_the_top_eV": 0.0, "rev-vdW-DF2_prefactor_over_the_top_at_300_°C_per_s": "7.6e+13", "log10_rate_constant_per_s": {"rev-vdW-DF2": [0.3, 2.7, 4.4], "r²SCAN+rVV10": [-2.2, 0.6, 2.7], "optB88-vdW": [3.8, 5.6, 6.9], "RPBE": [3.7, 5.5, 6.8], "range": [6.0, 5.0, 4.2], "range_without_RPBE": [6.0, 5.0, 4.2]}}, "from_the_gas": {"about": "Of an ideal gas that is trapped at every collision, and then either leaves or takes this step, on 15 sites a nm².", "collisions_per_site_and_s_at_10_Pa": [8400.0, 7600.0, 7000.0], "log10_chance_per_collision": {"rev-vdW-DF2": [0.0, 0.0, 0.0], "r²SCAN+rVV10": [0.0, 0.0, 0.0], "optB88-vdW": [0.0, 0.0, 0.0], "RPBE": [0.0, 0.0, 0.0], "range": [0.0, 0.0, 0.0], "range_without_RPBE": [0.0, 0.0, 0.0]}}}, "in_rev-vdW-DF2": {"apart": {"Si3H8*": "Si to 1 Ni and 1 Si; Si to 2 Ni (×2); H to 1 Ni (×3)", "H*": "H to 2 Ni", "SiH3SiHSiH3*": "Si to 3 Ni; H to 1 Ni (×4); Si to 3 Ni and 3 Si; Si to 2 Ni"}, "along_the_path": {"before": {"eV_against_the_top_on_the_structures_mesh": -0.13, "parting_Si5–H6_Å": 1.75, "bonded": "Si to 2 Ni (×2); H to 1 Ni (×4)"}, "top": {"eV_against_the_top_on_the_structures_mesh": 0.0, "parting_Si5–H6_Å": 2.59, "bonded": "Si to 2 Ni (×2); H to 1 Ni (×4)"}, "after": {"eV_against_the_top_on_the_structures_mesh": -0.01, "parting_Si5–H6_Å": 2.86, "bonded": "Si to 2 Ni (×2); H to 1 Ni (×3); H to 1 Ni and 1 Si"}}, "at_the_top": {"bonds_to_the_slab_Å": {"Si1–Ni(s)": [2.29, 2.35], "H2–Ni(s)": [1.56], "H3–Ni(s)": [1.56], "Si5–Ni(s)": [2.27, 2.36], "H6–Ni(s)": [1.52], "H7–Ni(s)": [1.62]}, "own_bonds_Å": {"Si1–H2": 1.75, "Si1–H3": 1.77, "Si1–H4": 1.5, "Si1–Si5": 2.37, "Si5–H7": 1.69, "Si5–Si8": 2.35, "Si8–H9": 1.5, "Si8–H10": 1.49, "Si8–H11": 1.5}, "bader_charge_e": -0.06, "bader_charges_e": {"Si1": 1.4, "Si5": 0.56, "Si8": 2.0}, "work_function_eV": {"clean": 4.95, "with_it": 4.83}, "d_band_centre_of_the_bonded_atoms_when_clean_eV": -1.48, "largest_move_of_a_slab_atom_Å": 0.42, "wavenumbers_cm-1": "331i 56 58 113 127 175 200 232 278 375 381 396 407 457 467 497 529 599 653 836 878 908 913 973 1104 1433 1611 1648 1772 2113 2134 2148 2155", "structure_Å": "Si1 0.00 0.00 1.71; H2 -1.48 -0.93 1.59; H3 0.86 1.45 1.17; H4 -0.38 0.63 3.02; Si5 1.69 -1.66 1.70; H6 0.35 -3.80 1.12; H7 3.03 -0.74 1.24; Si8 2.54 -2.60 3.67; H9 3.12 -1.56 4.57; H10 1.45 -3.31 4.39; H11 3.61 -3.58 3.31; Ni(s) 0.29 1.23 -0.27; Ni(s) -1.48 -0.60 0.07; Ni(s) 2.92 -1.27 -0.28; Ni(s) 1.17 -3.12 0.04"}}, "doubts": ["Some of these results are doubtful; see the notes after them."], "notes_on_the_results": {"doubts": ["SiH3SiHSiH3* is 0.74 eV higher in rev-vdW-DF2 in the lowest pose found with no bond past the usual limit.", "On PET-MAD the molecule broke as it landed in 71 of 112 tries, so it probably also has a faster way to split than this one."]}, "run_times": ["a search for a fragment's poses with the learned potential PET-MAD (83 atoms): 1,081 s on 16 vCPUs (AMD EPYC).", "a search for a step's saddles with the learned potential PET-MAD (83 atoms): 1,136 s on 16 vCPUs (AMD EPYC).", "rev-vdW-DF2 search for a saddle and its ends in our DFT code, with the learned potential PET-MAD choosing the steps, 2 runs (83 atoms): 233 to 6,086 s each on 16 vCPUs (AMD EPYC, Intel Xeon).", "rev-vdW-DF2 relaxation of a slab in our DFT code (72 atoms): 23 s on 16 vCPUs (AMD EPYC).", "rev-vdW-DF2 single point on a slab in our DFT code, with a search for lower electronic states, 3 runs (72 to 83 atoms): 17 to 254 s each on 16 vCPUs (AMD EPYC).", "r²SCAN+rVV10 single point on a slab in our DFT code, with a search for lower electronic states, 2 runs (72 to 83 atoms): 100 to 130 s each on 16 vCPUs (AMD EPYC).", "optB88-vdW single point on a slab in our DFT code, with a search for lower electronic states, 2 runs (72 to 83 atoms): 37 to 56 s each on 16 vCPUs (AMD EPYC).", "RPBE single point on a slab in our DFT code, with a search for lower electronic states, 2 runs (72 to 83 atoms): 30 to 65 s each on 16 vCPUs (AMD EPYC, Intel Xeon).", "searches for saddles and their ends with a learned potential, and not DFT (83 atoms): 30 s on one shared H100.", "rev-vdW-DF2 force constants of an adsorbate by finite differences in our DFT code, 2 runs (83 atoms): 326 to 577 s each on 16 vCPUs (AMD EPYC, Intel Xeon)."]}